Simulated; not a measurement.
{"formula": "BaTiF6", "space_group": "R-3m", "property": "point defect", "of": {"defect": "Mn on Ti's site"}, "method": {"name": "r²SCAN supercell at one k-point, searched from several starting structures in PBEsol, corrected for its size, and set against HSE06's band edges", "program": "VASP 6.6.1, with our DFT code for the band edges and the permittivity, and pydefect 0.10.1 for the correction", "known_error": "Twenty-nine levels of Ti to Cu, nearly all in tetrahedral semiconductors, were 0.2 eV from measured ones on average, but both in gaps of over 3.5 eV were 0.8 too high; formation energies were 0.5 eV off for Schottky and Frenkel pairs, nearly all in halides, and a like calculation of neutral oxygen vacancies was 0.8 eV off."}, "notes": ["Charges from +3 to −1 were calculated, in a supercell of 64 atoms whose images lie 9.8 Å apart. There, at one mean-value k-point, away from Γ, VASP relaxed 26 defect structures with PBEsol, and then, with r²SCAN, the best at each charge that the defect held. A relaxation stops, often at its first step in the second functional, once it is predicted to gain under 4 meV more in the first or 8 meV in the second, and that gain is counted. One that runs out of steps may have up to 50 meV left. The size correction (after Kumagai and Oba) uses a static permittivity of 9.7 to 12.2 by axis.", "Where Mn has a partly filled d or f shell, its levels are less sure, since r²SCAN misplaces such a shell.", "Only the nearest neighbours are listed, so longer bonds may be left out.", "The remaining notes are on the crystal's structure and ground state.", "The gap of a halide in r²SCAN is typically 25 to 35% too narrow, by our tests."], "caution": "Some of these results are doubtful; see the notes after them.", "values": {"stable_charges": null, "transition_levels": null, "formation_energy_with_fermi_level_at_valence_band_top_eV": null, "formation_energy_with_fermi_level_in_mid_gap_eV": null}, "structure": {"cell": {"a": 7.408, "c": 7.224}, "sites": [["Ba", "3a", 0, 0, 0], ["Ti", "3b", 0, 0, 0.5], ["F", "18h", 0.1163, 0.8837, 0.6562]], "relaxed_in": "r²SCAN", "starting_structure": "a calculated one from the Materials Project"}, "ground_state": {"method": "r²SCAN", "program": "our DFT code", "energy_above_hull_meV_per_atom": 0, "magnetic_order": "none"}, "notes_on_the_results": {"notes": ["The band edges are HSE06's, by our DFT code, 6.7 eV apart. Aligned by the mean electrostatic potential, HSE06's valence-band top lies 1.05 eV below r²SCAN's, and its conduction-band bottom 0.65 eV above r²SCAN's, whose gap is 5.01 eV with the supercell's settings. Unless it is said below, a deep level stays put while those edges move, so its depth changes by that edge's shift.", "The defect's levels aren't settled, since at a charge of +3 a run didn't finish or didn't settle.", "The study goes on without counting those runs of the defect, so none of the numbers below is settled. That leaves no calculated state at a charge of +3, though one there may be stable. It may lie far lower, so any formation energy below may be far too high, and any charge beyond those that were calculated is a guess. As the Fermi level rises through the gap, the defect's charge goes from +1 to 0, then −1. (+1/0) lies 0.98 eV above the valence-band top and 5.73 eV below the conduction-band bottom. (0/−1) lies 4.98 eV above the valence-band top and 1.73 eV below the conduction-band bottom.", "At a charge of +1, with two unpaired electrons and 81% of the atoms' spin on one Mn, it has 6 F at 1.78 Å, where Ti had 6 F at 1.87 Å. At a charge of 0, with three unpaired electrons and 95% of the atoms' spin on one Mn, it has 6 F at 1.82 Å, where Ti had 6 F at 1.87 Å. At a charge of −1, with four unpaired electrons and 95% of the atoms' spin on one Mn, it has 6 F at 1.86 to 2.07 Å, where Ti had 6 F at 1.87 Å.", "Formation energy, not settled: −0.10 eV with the Fermi level in mid-gap (−1.08 eV at the valence-band top and −1.83 eV at the conduction-band bottom), under the conditions of growth that favour the defect most, with chemical potentials, counted from the elements at 0 K, of −3.64 eV for Mn and −8.43 eV for Ti, in equilibrium with solid BaMnF₆ (structure by analogy). Where the energy is below zero, the defect would form until it had moved the Fermi level.", "At a charge of −1 the defect can capture a hole from the valence-band top, which frees 4.98 eV. Its luminescence isn't settled, since its levels aren't, so these numbers are only for information. The atoms then move, by 3.1 amu^½ Å in mass-weighted distance, and give 2.04 eV to phonons, so the emission peaks at 2.94 eV. Of that relaxation, 0.61 eV is the correction for the cell's size, mostly for the ions' polarisation beyond it. The motion and its forces are only those within the cell. By the forces that set off that motion, the phonons' mean energy is 50 meV, and so the Huang–Rhys factor is 41. That makes the band 0.75 eV wide at half its height in the cold, and 0.87 eV at 300 K. The two states' parabolas cross 1.1 eV up, which is the classical barrier to capture without light. Any error in HSE06's gap passes into these energies."]}, "run_times": {"this_property": ["Our DFT code, r²SCAN single point (8 atoms, 100 k-points): 6 s on 4 vCPUs (AMD EPYC).", "Our DFT code, HSE06 single point with band energies (8 atoms, 54 k-points, bands at 1 k-point): 15 s on 16 vCPUs (AMD EPYC).", "Our DFT code, r²SCAN single point with band energies (8 atoms, 160 k-points, bands at 4 k-points): 6 s on 4 vCPUs (AMD EPYC).", "Our DFT code, r²SCAN DFPT Γ-point phonons, permittivity and Born charges with their ground state (8 atoms, 100 k-points, further k-points of its own for the field's response): 16 s on 16 vCPUs (AMD EPYC).", "pydefect, finite-size charge corrections, 26 runs: 2 to 3 s each on 4 vCPUs, summing to 60 s.", "Its runs, timed or not, include those on the perfect crystal, and any on an element, but not those behind its hull of competing phases."]}}